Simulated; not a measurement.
{"formula": "RbCuAuCl6", "space_group": "P1", "property": "magnetic ground state among collinear orders", "method": {"name": "r²SCAN+U+rVV10 (U = 3 eV on Cu)", "program": "dft", "known_error": "It can choose the wrong order, or give one to a crystal that really has none, and on three antiferromagnets of divalent Cu in our tests, r²SCAN with a U made the strongest coupling 1.3 to 1.9 times the measured one. Its competing phases and elements may have used any of our builds. Put on one zero, their energies agreed within 0.13 meV per atom in nine of ten, but about one magnetic run in fifty ended in another state."}, "notes": ["The moments are spins alone, and a site's is that within a sphere whose radius is about 0.4 of its atom's shortest bond.", "A label such as Cl2 counts that element's sites, in the structure's order.", "The values with spin–orbit coupling rest on a further run, with no atom moved and the spins started along c. All the others leave it out.", "In our tests on five chlorides and bromides, the gap in r²SCAN with a U was up to 1.5 eV too narrow.", "Where Cu is beyond divalent, the gap and the moments can be false: r²SCAN with a U gave both to LaCuO₃, whose films are paramagnetic metals (Wang et al., arXiv:2504.07369, 2025)."], "caution": "Some of these results are doubtful; see the notes after them.", "structure": {"cell": {"a": 5.553, "b": 5.894, "c": 8.025, "alpha": 92.14, "beta": 93.05, "gamma": 110.3}, "sites": [["Rb", "1a", 0, 0, 0], ["Cu", "1a", 0.763, 0.4618, 0.2684], ["Au", "1a", 0.4201, 0.5333, 0.5839], ["Cl", "1a", 0.0285, 0.3169, 0.6725], ["Cl", "1a", 0.1702, 0.6107, 0.2113], ["Cl", "1a", 0.4215, 0.2108, 0.405], ["Cl", "1a", 0.4451, 0.8526, 0.762], ["Cl", "1a", 0.6113, 0.3291, 0.0107], ["Cl", "1a", 0.8115, 0.7519, 0.4808]], "relaxed_in": "r²SCAN+U+rVV10 (U = 3 eV on Cu)", "starting_structure": "a calculated one from the Alexandria database"}, "values": {"magnetic_order": "ferromagnetic", "kind_of_order_is_decided_in_this_method": false, "net_moment_μB_per_formula_unit": 1.0, "magnetisation_T": 0.047, "site_moments_μB": {"Cu": 0.56, "Cl2": 0.1, "Cl3": 0.06, "Cl5": 0.09, "Cl6": 0.06}, "with_spin_orbit": {"sizes_of_spin_moments_μB": {"Cu": 0.56}, "net_spin_moment_μB_per_formula_unit": 1.0}, "without_it_on_the_same_k_points": {"sizes_of_spin_moments_μB": {"Cu": 0.56}, "net_spin_moment_μB_per_formula_unit": 1.0}, "list_of_orders": [{"order": "parallel spins", "energy_meV_per_magnetic_atom": 0}, {"order": "spins opposed in none of the Cu–Cu pairs at 5.55 Å, none at 5.89 Å and all at 8.03 Å", "energy_meV_per_magnetic_atom": 0.1}, {"order": "spins opposed in none of the Cu–Cu pairs at 5.55 Å, all at 5.89 Å and all at 8.03 Å", "energy_meV_per_magnetic_atom": 0.2}, {"order": "spins opposed in none of the Cu–Cu pairs at 5.55 Å, all at 5.89 Å and none at 8.03 Å", "energy_meV_per_magnetic_atom": 0.3}, {"order": "spins opposed in all of the Cu–Cu pairs at 5.55 Å, all at 5.89 Å and all at 8.03 Å", "energy_meV_per_magnetic_atom": 0.3}]}, "ground_state": {"method": "r²SCAN+U+rVV10", "program": "dft", "energy_above_hull_meV_per_atom": 84}, "notes_on_the_results": {"notes": ["By their coarse meshes of k-points, the list's energies can be several meV off.", "The lowest orders that were compared lie within 1 meV per magnetic atom of each other, so in this method the crystal would order only below about 10 K, if at all, unless other pairs of spins couple more strongly.", "The crystal's relaxation moved far from the starting structure.", "The magnetic order is undecided, since the lowest states are too close to rank with confidence. One of them has opposed spins and no net moment, and the values are for another.", "This is the lowest state found from 13 collinear starts. The list's distances and energies, per Cu, are from rougher runs with fewer k-points, on the structure relaxed from parallel spins. With the full k-points, and relaxed only where that promised a gain, the best other state lies 0.2 meV per Cu higher. The list leaves out further states, from +0.4 up.", "The electrons with a U may settle in several states, and this is the lowest that a search found in this cell."]}}